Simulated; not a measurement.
{"formula": "Y4Sn2N", "space_group": "I4/mmm", "property": "optical response and colour of a metal", "method": {"name": "r²SCAN", "program": "dft", "known_error": "In our tests on 21 metals, its reflectance near 633 nm missed the measured one by 4 percentage points in the median, but by 19 to 28 in copper, TiN and AuAl₂, and in an earlier test by 38 in VN."}, "notes": ["The spectrum is that of independent particles, without local fields or spin–orbit coupling. The free electrons' damping isn't calculated, but taken as 0.1 eV. The transitions between bands are smeared by 0.1 eV, and their lifetimes, which would smooth peaks and dips, are left out.", "A reflectance is a flat surface's at normal incidence, and the colour is that of its mirror reflection in daylight. They and ε are means over polarisations. The film is free-standing and has that mean ε, and the sunlight is AM1.5G. The sphere is far smaller than the wavelength, and a value for a range is a mean over photon energy. The dip is the lowest clear local minimum from 390 to 750 nm, and its place is only rough.", "These are the figures of the magnetic order that is given, and can change much with that order. The plasma energy and colour can be far off if the moments are false.", "The lowest plasmon is taken as the first energy at which ε₁ rises through zero with an ε₂ under 2, or under 5 if that zero is sharp. The strongest peak of energy loss can lie far higher. Over 8 eV ε₁ often grazes zero, so the plasmon can be many eV wide, and another zero could have counted. Its energy hasn't been tested against measurement."], "caution": "The crystal's structure or ground state is in some doubt; see the notes after the results.", "values": {"unscreened_plasma_energy_of_free_electrons_eV": 2.31, "least_unscreened_plasma_energy_over_polarisations_eV": 2.13, "polarisation_of_plasmon_and_onset": "across c", "lowest_plasmon_eV": 8.63, "interband_onset_eV": null, "reflectance_percent": {"450 nm": 34, "550 nm": 46, "633 nm": 47, "650 nm": 46}, "permittivity_at_633_nm": {"ε1": 6.6, "ε2": 17}, "dip_in_reflectance": {"wavelength_nm": 430, "reflectance_percent": 33}, "interband_ε2": {"0.5 eV": 33, "0.75 eV": 17, "1 eV": 14, "1.25 eV": 12, "1.5 eV": 12, "2 eV": 17, "3 eV": 8.6, "5 eV": 8.7}, "colour_CIELAB": {"L*": 73, "a*": -1, "b*": 13, "C*": 13}, "sunlight_absorbed_by_an_opaque_piece_percent": 57, "daylight_through_a_10_nm_film_percent": 32, "width_of_hyperbolic_range_eV": 0.0, "absorption_of_a_small_sphere_in_water_um2_per_um3": {"400 to 700 nm": 17, "700 to 1350 nm": 6.4}, "mean_interband_ε2_from_800_to_2500_nm": 16}, "structure": {"cell": {"a": 4.681, "c": 16.052}, "sites": [["Y", "4c", 0, 0.5, 0], ["Y", "4e", 0, 0, 0.1617], ["Sn", "4e", 0, 0, 0.3582], ["N", "2a", 0, 0, 0]], "relaxed_in": "r²SCAN", "starting_structure": "a calculated one from the Alexandria database"}, "ground_state": {"method": "r²SCAN", "program": "dft", "energy_above_hull_meV_per_atom": 40, "magnetic_order": "ferromagnetic", "kind_of_order_is_decided_in_this_method": false}, "notes_on_the_results": {"notes": ["The free electrons' plasma energy is 2.31 eV (2.4 across c and 2.1 along c). The plasmon is given for light polarised across c, where the crystal conducts best. That polarisation's ε₁ first rises through zero at 0.90 eV, but with an ε₂ of 18 that is too damped to count as a plasmon. The lowest zero that is sharp, or has little loss, is the plasmon at 8.63 eV.", "Up to 8 eV, the mean ε₂ of the transitions between bands has local peaks of 17 at 2.0 eV and 11 at 4.0 eV. For light polarised across c, the ε₂ of the transitions between bands is already over 1 at 0.3 eV, the lowest energy that is looked at, so no onset is given. A clear window, in which it stays under 1 just above the plasmon, is looked for only where the plasmon lies under 5 eV.", "At 633 nm, depending on the polarisation, it reflects 46% across c and 49% along c, a contrast of 2 points by the unrounded values.", "The absorption of a small sphere of it in water has no strong, clear peak between 0.5 and 5 eV, but rises to 52 μm² per μm³ by 5 eV. The sphere's plasmon needs ε₁ near −3.5 and a small ε₂.", "From 4.71 eV to 5.78 eV, ε₁ is negative for one polarisation and positive for another, and that is the widest of several such stretches. But to count as hyperbolic it has to be larger in size than ε₂ in both, and no such range is 0.05 eV wide. Within that stretch it comes nearest at 5.18 eV, where ε is −2.3 + 7.7i across c and 2.2 + 7.3i along c.", "The remaining notes are on the crystal's structure and ground state.", "The magnetic order is undecided, since the lowest states are too close to rank with confidence. DFT often gives a metal weak moments that the real one lacks, so this one's may not be real."]}, "run_times": {"this_property": ["r²SCAN single point with independent-particle optics (7 atoms, 512 k-points, 111 bands, k·p interpolation between the k-points, spin-polarised): 1.8 min on 4 vCPUs (AMD EPYC)."]}}